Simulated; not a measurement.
{"formula": "Mg2MnB6", "space_group": "Pbam", "property": "magnetic moments under pressure", "method": {"name": "r²SCAN, from cells of slightly less and more volume with the shape and atoms relaxed, at 0 K", "program": "dft", "known_error": "In our tests of r²SCAN on three strongly magnetic metals, the net moment's fall with pressure was within 12% of the measured one in two of them, but three times too small in YFe₂, and in 29 crystals whose d ln m/d ln V was 1 or more, another meta-GGA found no magnetic order in half, and typically differed by a factor of two in the rest."}, "notes": ["The remaining notes are on the crystal's structure and ground state.", "r²SCAN can give a metal moments that are too large, or that the real one lacks, and can choose the wrong order."], "values": {"log_moment_slope_with_log_volume": 1.42, "hydrostatic_bulk_modulus_GPa": 173}, "structure": {"cell": {"a": 8.849, "b": 11.067, "c": 3.292}, "sites": [["Mg", "4g", 0.0559, 0.1288, 0], ["Mg", "4g", 0.1754, 0.4142, 0], ["Mn", "4g", 0.1421, 0.681, 0], ["B", "4h", 0.0186, 0.2886, 0.5], ["B", "4h", 0.0551, 0.5652, 0.5], ["B", "4h", 0.095, 0.9741, 0.5], ["B", "4h", 0.1306, 0.8186, 0.5], ["B", "4h", 0.2046, 0.2383, 0.5], ["B", "4h", 0.2455, 0.0795, 0.5]], "relaxed_in": "r²SCAN", "starting_structure": "a calculated one from the Open Quantum Materials Database"}, "ground_state": {"method": "r²SCAN", "program": "dft", "energy_above_hull_meV_per_atom": 0, "magnetic_order": "antiferromagnetic"}, "notes_on_the_results": {"notes": ["With 2% less and more volume (steps of 0.02 in ln V), and the shape and atoms relaxed, in the same magnetic order, the pressure changes by +3.60 and −3.33 GPa, which is a bulk modulus of 173 GPa. Each 1% of volume changes a by 0.27%, b by 0.28% and c by 0.45%.", "The integral of the spin density's size, which is 0.33 μB per atom, changes by −2.81% when squeezed and by +2.86% when stretched, so d ln m/d ln V is 1.42."]}, "run_times": {"this_property": ["r²SCAN relaxation in a fixed cell, 6 runs (36 atoms, 264 k-points, spin-polarised): from 97 s (3 steps) to 5.2 min (4 steps) on 16 vCPUs (Intel Xeon), summing to 16 min."]}}